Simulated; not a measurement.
{"material": "AlN with Be on 25% of the cation sites and Si on 25% of the cation sites, stress-free", "series": ["AlN with 12 X on cation sites and 12 Si on cation sites, in a cell of 48 formula units, stress-free: the element X changes", "AlN with 12 Be on cation sites and 12 X on cation sites, in a cell of 48 formula units, stress-free: the element X changes", "AlN with n Be on cation sites and n Si on cation sites, in a cell of 48 formula units, stress-free: the number n changes"], "method": "Plane-wave PAW DFT in our DFT code, with static nuclei, in a neutral periodic cell of 48 formula units, Al24Be12Si12N48. Structures were searched with the learned potential PET-MAD, which also proposed the steps, and relaxed on r²SCAN+rVV10's forces at the k-point (¼, ¼, ¼). Values in r²SCAN, PBEsol and LDA are each relaxed again in that functional, on its own lattice, and HSE06's are single points on the r²SCAN+rVV10 structures. Energies, gaps and charges are taken on four k-points that include Γ, after a search for lower electronic states, which also tries spin in the main method, and in the others if the gap is narrow. A gap is between the last filled and the first empty level there, a defect's included. The smooth cutoff is centred at 570 eV, or 510 eV in HSE06. The cell's size and c/a are free, and it keeps its hexagonal shape. The cations are in one fixed quasi-random arrangement. Coordinations are Hoppe's effective ones, with their weighted bond lengths. The dopants' and vacancies' sites aren't searched again in the reversed state, so it can differ in energy. Uniform reversal is a climbing elastic band on which the columns of atoms along c are held in step. The atoms are otherwise free. A barrier is its top over the starting state. That top wasn't tested for a second unstable direction, so a lower way may lie beside it. The polarisation is half the charge that a reversal moves along c, by Berry phases. Those phases, and the images' and the reversed state's energies, are at (¼, ¼, ¼). The steepest slope is the field along c at which the band's own path would run downhill throughout. Nothing is relaxed in a field, so it only estimates the intrinsic coercive field. Real films switch by nuclei and moving walls, at lower fields. The free path holds no atoms, and its barrier depends on the cell's size. It was searched with PET-MAD, on which its way between the saddles rests. The other methods have only the saddle that is highest in the main one.", "known_errors": ["The checks against measurements give mean differences, for r²SCAN+rVV10 unless another method is named. Our marks were set beforehand. A value's is in brackets, and changes between compositions or stresses have to be within 50% of their size, with 80% going the right way.", "The polarisation, against the remanent one of AlScN, AlBN, AlYN, AlGdN, GaScN and ZnMgO films: 7% off on 15 values (mark 10%); the changes are 37% off; 6 of 6 go the right way. This met our marks.", "The steepest slope of a uniform reversal's energy against its polarisation, in stress-free cells, against alloy films' coercive fields: 4.0 times as large on 9 values (mark 50%). This missed our marks. In clamped AlScN it's 6 times. Films switch by nuclei and moving walls.", "That slope's relative changes, against those of coercive fields: the changes are 39% off; 12 of 14 go the right way. This met our marks.", "Barriers have no measured values. Other dopants weren't checked, nor the effects of vacancies.", "VASP's r²SCAN+rVV10 differs by 1% on 6 barriers (of 228 meV per formula unit on average).", "In undoped crystals, on 24 barriers (of 409 meV per formula unit on average), the differences from the RPA are 3% for r²SCAN+rVV10, 4% for r²SCAN, 8% for PBEsol, 4% for LDA and 2% for HSE06.", "The free path is searched twice, the second time harder, and the lower sound one is kept. ", "Our DFT code warns that the Berry phases' mesh is coarse, but 2×2×4 k-points changed 7 polarisations by 0.2% at most.", "Another quasi-random arrangement of the dopants changed 12 uniform barriers by 4% on average, and 19 meV per formula unit at most."], "starting_state": {"r²SCAN+rVV10": {"a_A": 3.0, "c_A": 4.826, "c_over_a": 1.609, "mean_u": 0.3791, "least_and_most_buckling_of_a_column_A": [0.5, 0.71], "volume_per_cation_site_A3": 18.81, "by_element": {"Al": {"coordination": 3.9, "bond_A": 1.869, "bader_charge_e": 2.5}, "Be": {"coordination": 3.7, "bond_A": 1.782, "bader_charge_e": 1.73}, "Si": {"coordination": 3.9, "bond_A": 1.754, "bader_charge_e": 3.16}, "N": {"coordination": 3.8, "bond_A": 1.815, "bader_charge_e": -2.47}}}, "gap_eV": {"r²SCAN+rVV10": 4.38, "HSE06": 5.13}}, "uniform_reversal": {"by the layered hexagonal structure": {"motion": "Each buckled layer flattens, and buckles the other way.", "barrier_meV_per_formula_unit": {"r²SCAN+rVV10": 365.9, "r²SCAN": 372.5, "PBEsol": 322.5, "LDA": 325.7, "HSE06": 360.5}, "polarisation_uC_per_cm2": {"r²SCAN+rVV10": 147.1, "r²SCAN": 146.8, "PBEsol": 146.2, "LDA": 148.6}, "steepest_slope_as_a_field_there_and_back_MV_per_cm": {"r²SCAN+rVV10": [40.6, 40.6], "r²SCAN": [41.7, 41.4], "PBEsol": [36.0, 35.7], "LDA": [36.6, 36.2]}, "reversed_state's_energy_meV_per_formula_unit": {"r²SCAN+rVV10": 1.9, "r²SCAN": 1.0, "PBEsol": 3.7, "LDA": 4.5}, "r²SCAN+rVV10": {"anions'_mean_travel_against_the_cations_A": 1.167, "effective_charge_of_an_anion_over_that_travel_e": -2.96, "images": {"charge_switched_uC_per_cm2": [0.0, 6.8, 18.2, 36.5, 64.1, 103.0, 147.9, 192.3, 230.8, 258.0, 275.8, 287.2, 294.2], "energy_meV_per_formula_unit": [0.0, 18.0, 71.4, 152.8, 246.0, 330.5, 366.3, 330.6, 245.5, 152.9, 73.5, 20.3, 1.9], "largest_force_left_eV_per_A": 0.07}}, "top": {"r²SCAN+rVV10": {"a_A": 3.144, "c_A": 4.204, "c_over_a": 1.337, "mean_u": 0.5004, "least_and_most_buckling_of_a_column_A": [-0.02, 0.04], "volume_per_cation_site_A3": 18.0, "by_element": {"Al": {"coordination": 4.3, "bond_A": 1.907, "bader_charge_e": 2.53}, "Be": {"coordination": 3.3, "bond_A": 1.768, "bader_charge_e": 1.74}, "Si": {"coordination": 4.0, "bond_A": 1.784, "bader_charge_e": 3.17}, "N": {"coordination": 3.9, "bond_A": 1.839, "bader_charge_e": -2.49}}}, "gap_eV": {"r²SCAN+rVV10": 2.63, "HSE06": 3.32}}}}, "lowest_free_path_found": {"search": "PET-MAD relaxed 10 paths, towards 1 reversed state. The one that was kept, by its r²SCAN+rVV10 top, began as the route by the layered hexagonal structure, taken by single columns. It has 17 high summits in PET-MAD, of which r²SCAN+rVV10 refined 1.", "barrier_meV_per_formula_unit": {"r²SCAN+rVV10": 87.3, "r²SCAN": 83.5, "PBEsol": 86.6, "LDA": 90.4, "HSE06": 85.0}, "r²SCAN+rVV10": {"barrier_eV_per_cell": 4.19, "barrier_over_the_lowest_uniform_one": 0.24, "columns_at_the_top": {"under a fifth of the way": 10, "on their way": 1, "over four fifths of the way": 13}}, "top": {"r²SCAN+rVV10": {"a_A": 3.007, "c_A": 4.901, "c_over_a": 1.63, "mean_u": 0.5164, "least_and_most_buckling_of_a_column_A": [-0.73, 0.71], "volume_per_cation_site_A3": 19.19, "by_element": {"Al": {"coordination": 3.9, "bond_A": 1.867, "bader_charge_e": 2.5}, "Be": {"coordination": 3.6, "bond_A": 1.772, "bader_charge_e": 1.73}, "Si": {"coordination": 3.8, "bond_A": 1.747, "bader_charge_e": 3.16}, "N": {"coordination": 3.8, "bond_A": 1.81, "bader_charge_e": -2.48}}}, "gap_eV": {"r²SCAN+rVV10": 4.06, "HSE06": 4.87}}}, "changes": {"from": "AlN, stress-free", "the barrier to uniform reversal by the layered hexagonal structure, in meV per formula unit": {"r²SCAN+rVV10": 139.7, "r²SCAN": 137.7, "PBEsol": 128.0, "LDA": 131.6, "HSE06": 136.9, "methods_agree_on_the_sign": "yes"}, "the barrier on the lowest free path found, in meV per formula unit": {"r²SCAN+rVV10": -7.7, "r²SCAN": -7.9, "PBEsol": -5.9, "LDA": -5.6, "HSE06": -7.0, "methods_agree_on_the_sign": "yes"}, "the polarisation that reverses by the layered hexagonal structure, in μC/cm²": {"r²SCAN+rVV10": 12.1, "r²SCAN": 12.1, "PBEsol": 12.4, "LDA": 12.6, "methods_agree_on_the_sign": "yes"}}, "r²SCAN+rVV10_structure_at_the_top_by_the_layered_hexagonal_structure": {"cell_A": [[9.433, 0.0, 0.0], [0.0, 10.892, 0.0], [0.0, 0.0, 8.408]], "fractional_positions": {"Al": "0.0100 0.9951 0.9785; 0.1721 0.2525 0.9769; 0.0113 0.9965 0.4586; 0.1715 0.2487 0.4639; 0.0069 0.1648 0.7229; 0.1767 0.4163 0.7235; 0.0069 0.6740 0.2153; 0.0081 0.5023 0.4658; 0.9973 0.6661 0.7234; 0.3285 0.1538 0.2236; 0.4866 0.4148 0.2148; 0.4890 0.2475 0.4886; 0.4877 0.9196 0.2111; 0.4922 0.9260 0.7282; 0.8359 0.2451 0.9729; 0.6642 0.9985 0.4686; 0.8362 0.2456 0.4656; 0.6639 0.1658 0.7240; 0.8314 0.4142 0.7171; 0.6574 0.4960 0.9581; 0.8344 0.9226 0.2055; 0.6569 0.4987 0.4800; 0.8323 0.7552 0.4688; 0.6672 0.6667 0.7294", "Be": "0.0252 0.1582 0.2156; 0.1697 0.4139 0.2172; 0.1775 0.9141 0.2151; 0.1732 0.9432 0.7238; 0.3269 0.0048 0.9398; 0.3260 0.0011 0.5003; 0.3264 0.1656 0.7152; 0.4933 0.4152 0.7252; 0.3329 0.4971 0.9567; 0.3386 0.6485 0.7377; 0.6626 0.9928 0.9689; 0.8298 0.7586 0.9691", "Si": "0.0082 0.5030 0.9721; 0.1756 0.7537 0.9326; 0.1759 0.7558 0.5070; 0.4891 0.2467 0.9532; 0.4963 0.7542 0.9481; 0.3276 0.6664 0.2114; 0.3343 0.5019 0.4800; 0.4935 0.7531 0.4926; 0.6586 0.1689 0.2156; 0.8328 0.4191 0.2198; 0.6641 0.6675 0.2093; 0.8357 0.9206 0.7319", "N": "0.0133 0.9956 0.2152; 0.1635 0.2592 0.2182; 0.0025 0.1655 0.4726; 0.1749 0.4233 0.4819; 0.9937 0.9949 0.7231; 0.1758 0.2490 0.7231; 0.0032 0.1650 0.9670; 0.1701 0.4313 0.9600; 0.9971 0.4980 0.2118; 0.1772 0.7537 0.2182; 0.0133 0.6742 0.4709; 0.1751 0.9082 0.5013; 0.9952 0.4992 0.7273; 0.1815 0.7207 0.7228; 0.0064 0.6694 0.9687; 0.1738 0.9063 0.9383; 0.3206 0.9887 0.2145; 0.5038 0.2464 0.2145; 0.3326 0.1560 0.4598; 0.4902 0.4184 0.4540; 0.3318 0.0138 0.7255; 0.4948 0.2559 0.7290; 0.3393 0.1641 0.9817; 0.4870 0.4117 0.9816; 0.3209 0.5094 0.2392; 0.4997 0.7396 0.2173; 0.3353 0.6719 0.4591; 0.4950 0.9067 0.4746; 0.3493 0.5024 0.7012; 0.4905 0.7446 0.7252; 0.3373 0.6674 0.9796; 0.5057 0.9093 0.9649; 0.6626 0.0089 0.2261; 0.8177 0.2576 0.2157; 0.6626 0.1698 0.4673; 0.8333 0.4218 0.4559; 0.6738 0.9956 0.7130; 0.8324 0.2501 0.7230; 0.6556 0.1653 0.9733; 0.8414 0.4246 0.9820; 0.6713 0.5070 0.2163; 0.8225 0.7452 0.2263; 0.6518 0.6706 0.4689; 0.8359 0.9196 0.4700; 0.6606 0.4963 0.7224; 0.8317 0.7576 0.7129; 0.6592 0.6720 0.9709; 0.8264 0.9127 0.9675"}}, "run_times": ["one route's r²SCAN+rVV10 relaxations and elastic bands in our DFT code, with starts and steps from PET-MAD (96 atoms): 825 s on 8 vCPUs (Intel Xeon 6975P-C).", "a search for paths with PET-MAD, and its r²SCAN+rVV10 saddles in our DFT code, 2 runs (96 atoms): 2,895 to 6,028 s each on 16 vCPUs (AMD EPYC 9755, Intel Xeon 6975P-C).", "r²SCAN+rVV10 single points in our DFT code, with a search for lower electronic states and Bader charges (96 atoms): 345 s on 8 vCPUs (AMD EPYC 9755).", "the phases, bands and saddle relaxed again in r²SCAN, in our DFT code, with steps from PET-MAD (96 atoms): 405 s on 8 vCPUs (AMD EPYC 9755).", "r²SCAN single points in our DFT code, with a search for lower electronic states (96 atoms): 89 s on 8 vCPUs (AMD EPYC 9755).", "the phases, bands and saddle relaxed again in PBEsol, in our DFT code, with steps from PET-MAD (96 atoms): 361 s on 8 vCPUs (AMD EPYC 9755).", "PBEsol single points in our DFT code, with a search for lower electronic states (96 atoms): 46 s on 8 vCPUs (AMD EPYC 9755).", "the phases, bands and saddle relaxed again in LDA, in our DFT code, with steps from PET-MAD (96 atoms): 355 s on 8 vCPUs (AMD EPYC 9755).", "LDA single points in our DFT code, with a search for lower electronic states (96 atoms): 44 s on 8 vCPUs (AMD EPYC 9755).", "HSE06 single points in our DFT code, with a search for lower electronic states (96 atoms): 28 s on one H100.", "r²SCAN+rVV10 single points in our DFT code, with a search for lower electronic states and Berry phases (96 atoms): 155 s on 8 vCPUs (AMD EPYC 9755).", "r²SCAN single points in our DFT code, with a search for lower electronic states and Berry phases (96 atoms): 112 s on 8 vCPUs (AMD EPYC 9755).", "PBEsol single points in our DFT code, with a search for lower electronic states and Berry phases (96 atoms): 99 s on 8 vCPUs (AMD EPYC 9755).", "LDA single points in our DFT code, with a search for lower electronic states and Berry phases (96 atoms): 77 s on 8 vCPUs (AMD EPYC 9755)."]}